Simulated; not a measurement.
{"formula": "Mg4Al3", "space_group": "P6/mmm", "property": "electric field gradients and quadrupole couplings", "method": {"name": "r²SCAN", "program": "dft", "known_error": "In our tests on 74 crystals, 83 quadrupole couplings of various elements lay typically 10% from the measured ones, and within 25% four times in five, though small ones can be far off."}, "notes": ["The gradients are for atoms at rest. Vzz is the tensor's principal value of largest size. A coupling is the size of eQVzz/h, for the isotope's tabulated quadrupole moment Q (Stone, IAEA, INDC(NDS)-0833, 2021). A site's number counts its element's sites in the structure's order."], "caution": "Some of these results are doubtful; see the notes after them.", "values": {"sites": {"Mg1": {"Vzz_1e21_V_per_m2": 0.17, "asymmetry": 0.0, "isotope": "25Mg", "quadrupole_coupling_size_MHz": 0.836, "highest_NQR_line_MHz": 0.251}, "Mg2": {"Vzz_1e21_V_per_m2": -0.46, "asymmetry": 0.0, "isotope": "25Mg", "quadrupole_coupling_size_MHz": 2.23, "highest_NQR_line_MHz": 0.669}, "Al": {"Vzz_1e21_V_per_m2": 1.31, "asymmetry": 0.37, "Vzz_axis": "along c", "isotope": "27Al", "quadrupole_coupling_size_MHz": 4.63, "highest_NQR_line_MHz": 1.36}}}, "structure": {"cell": {"a": 5.367, "c": 5.58}, "sites": [["Mg", "2c", "1/3", "2/3", 0], ["Mg", "2e", 0, 0, 0.2481], ["Al", "3g", 0.5, 0, 0.5]], "relaxed_in": "r²SCAN", "starting_structure": "a calculated one from the Alexandria database"}, "ground_state": {"method": "r²SCAN", "program": "dft", "energy_above_hull_meV_per_atom": 39, "magnetic_order": "none"}, "notes_on_the_results": {"notes": ["By Löwdin's projections, Al's p orbital along the axis of Vzz holds 1.10 electrons, and the two across it 0.88 each on average. These counts move charge from anions to cations, so they compare only between sites with like neighbours, and to about 0.03 electron. In our tests such counts followed large changes of a gradient, but not always those of about 10%.", "At Mg1 and Mg2, a coarser mesh of k-points may change the gradient by up to a quarter, or by 0.04 × 10²¹ V/m² where it is small."]}, "run_times": {"this_property": ["r²SCAN single point with electric field gradients (7 atoms, 15×15×15 k-mesh): 5 s on 16 vCPUs (AMD EPYC).", "r²SCAN single point with electric field gradients (7 atoms, 12×12×12 k-mesh): 9 s on 4 vCPUs (AMD EPYC).", "r²SCAN single point (7 atoms, 9×9×9 k-mesh): 8 s on 4 vCPUs (AMD EPYC).", "Together these used 2.5 vCPU-minutes."]}}